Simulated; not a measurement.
{"series": "The A step (close-packed, with a square microfacet) on Rh(111)", "what_changes": "the terraces' width", "about": "These values are gathered from the members' own records, and the series may have further members that aren't given here. A pair of members is compared in the methods that have both. The methods disagree on it if two put it in opposite orders, each by more than any stated margin, and it's otherwise too close to tell if one is within that margin. Signs are counted likewise. A percentage is null where the mean size is within the margin. Agreement between methods doesn't show that they're right.", "quantities": [{"quantity": "the step's energy, in meV/Å", "methods_and_checks": ["Single points in VASP on PBEsol's structures, each stretched to the method's own bulk lattice, at 0 K and with no reconstruction. The slabs are about 18 Å thick, with 0.3 eV of smearing. The method missed our check against 13 measured step energies: r²SCAN+rVV10 was within 20% on Cu, Ag, Pt and Pb, but far off on TiN(111) and Nb(110). Its dipoles were 28% and 76% under two measured ones."], "members": [{"member": "6.2 Å, on (112)", "r²SCAN+rVV10": 212.5, "PBEsol": 215.1, "RPBE": 167.1, "LDA": 227.7}, {"member": "8.5 Å, on (335)", "r²SCAN+rVV10": 208.5, "PBEsol": 210.6, "RPBE": 163.5, "LDA": 223.1}, {"member": "10.8 Å, on (223)", "note": "In r²SCAN+rVV10, spin lowers the thinner slab by 3 meV for each period of step, so that method's values, which are without spin, aren't of its lowest state. The other methods weren't tried with spin.", "r²SCAN+rVV10": 208.8, "PBEsol": 210.7, "RPBE": 163.0, "LDA": 222.8}, {"member": "13.1 Å, on (557)", "note": "In r²SCAN+rVV10, spin lowers the thinner slab by 7 meV for each period of step, so that method's values, which are without spin, aren't of its lowest state. The other methods weren't tried with spin.", "r²SCAN+rVV10": 210.8, "PBEsol": 212.3, "RPBE": 164.2, "LDA": 224.7}], "agreement": {"margin": 3.0, "all methods": {"on_each_member's_sign": {"agree": 4, "disagree": 0}, "on_each_pair's_order": {"agree": 2, "disagree": 0, "too_close_to_tell": 4}}, "PBEsol against r²SCAN+rVV10": {"on_each_member's_sign": {"agree": 4, "disagree": 0}, "on_each_pair's_order": {"agree": 2, "disagree": 0, "too_close_to_tell": 4}, "mean_difference": 2.02, "mean_absolute_difference_as_percent_of_the_mean_size": 1.0, "mean_absolute_difference_in_changes_between_members_as_percent_of_their_mean_size": null}, "RPBE against r²SCAN+rVV10": {"on_each_member's_sign": {"agree": 4, "disagree": 0}, "on_each_pair's_order": {"agree": 2, "disagree": 0, "too_close_to_tell": 4}, "mean_difference": -45.7, "mean_absolute_difference_as_percent_of_the_mean_size": 21.7, "mean_absolute_difference_in_changes_between_members_as_percent_of_their_mean_size": null}, "LDA against r²SCAN+rVV10": {"on_each_member's_sign": {"agree": 4, "disagree": 0}, "on_each_pair's_order": {"agree": 2, "disagree": 0, "too_close_to_tell": 4}, "mean_difference": 14.4, "mean_absolute_difference_as_percent_of_the_mean_size": 6.9, "mean_absolute_difference_in_changes_between_members_as_percent_of_their_mean_size": null}}}, {"quantity": "the step's dipole, in debye for each period", "methods_and_checks": ["Single points in VASP on PBEsol's structures, each stretched to the method's own bulk lattice, at 0 K and with no reconstruction. The slabs are about 18 Å thick, with 0.3 eV of smearing. The method missed our check against 13 measured step energies: r²SCAN+rVV10 was within 20% on Cu, Ag, Pt and Pb, but far off on TiN(111) and Nb(110). Its dipoles were 28% and 76% under two measured ones."], "members": [{"member": "6.2 Å, on (112)", "PBEsol": 0.142, "RPBE": 0.136, "LDA": 0.136}, {"member": "8.5 Å, on (335)", "r²SCAN+rVV10": 0.15, "PBEsol": 0.147, "RPBE": 0.138, "LDA": 0.142}, {"member": "10.8 Å, on (223)", "note": "In r²SCAN+rVV10, spin lowers the thinner slab by 3 meV for each period of step, so that method's values, which are without spin, aren't of its lowest state. The other methods weren't tried with spin.", "r²SCAN+rVV10": 0.156, "PBEsol": 0.151, "RPBE": 0.143, "LDA": 0.145}, {"member": "13.1 Å, on (557)", "note": "In r²SCAN+rVV10, spin lowers the thinner slab by 7 meV for each period of step, so that method's values, which are without spin, aren't of its lowest state. The other methods weren't tried with spin.", "r²SCAN+rVV10": 0.157, "PBEsol": 0.151, "RPBE": 0.143, "LDA": 0.145}], "agreement": {"margin": 0.02, "all methods": {"on_each_member's_sign": {"agree": 4, "disagree": 0}, "on_each_pair's_order": {"agree": 0, "disagree": 0, "too_close_to_tell": 6}}, "RPBE against PBEsol": {"on_each_member's_sign": {"agree": 4, "disagree": 0}, "on_each_pair's_order": {"agree": 0, "disagree": 0, "too_close_to_tell": 6}, "mean_difference": -0.00775, "mean_absolute_difference_as_percent_of_the_mean_size": 5.2, "mean_absolute_difference_in_changes_between_members_as_percent_of_their_mean_size": null}, "LDA against PBEsol": {"on_each_member's_sign": {"agree": 4, "disagree": 0}, "on_each_pair's_order": {"agree": 0, "disagree": 0, "too_close_to_tell": 6}, "mean_difference": -0.00575, "mean_absolute_difference_as_percent_of_the_mean_size": 3.9, "mean_absolute_difference_in_changes_between_members_as_percent_of_their_mean_size": null}, "r²SCAN+rVV10 against PBEsol": {"on_each_member's_sign": {"agree": 3, "disagree": 0}, "on_each_pair's_order": {"agree": 0, "disagree": 0, "too_close_to_tell": 3}, "mean_difference": 0.00467, "mean_absolute_difference_as_percent_of_the_mean_size": 3.1, "mean_absolute_difference_in_changes_between_members_as_percent_of_their_mean_size": null}}}]}